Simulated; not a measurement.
{"formula": "Ba4PtRe2O12", "space_group": "C2/m", "property": "relaxed structure and formation energy", "method": {"name": "r²SCAN", "program": "dft", "known_error": "On oxides and halides in our tests, it missed measured formation enthalpies by 0.07 eV per atom and volumes by 1% on average. Its competing phases and elements may have used any of our builds. Put on one zero, their energies agreed within 0.13 meV per atom in nine of ten, but about one magnetic run in fifty ended in another state."}, "notes": ["A learned potential took the relaxation's first steps, and DFT finished it. No distortion of lower symmetry was looked for, except any that an order of spins or orbitals brings, so the crystal may be unstable against one.", "The values with spin–orbit coupling rest on a further run, with no atom moved. All the others leave it out.", "The hull is built from a list of measured and predicted phases of these elements, in the same method. Most of those were relaxed by a learned potential and then loosely by DFT, which in a few left the potential's cell as it was.", "In our tests the cohesive energies of 22 transition metals missed by 0.4 eV per atom on average, and a compound carries its elements' errors in proportion.", "A label such as Ba1 counts that element's sites, in the structure's order.", "The formation energy is relative to bcc Ba, fcc Pt, hcp Re and O₂ molecules.", "Our list of phases has no other structure of this formula, so none was compared.", "With spin–orbit coupling a gap in r²SCAN is usually too narrow, so it needn't be nearer the real one than the gap without."], "caution": "Some of these results are doubtful; see the notes after them.", "structure": {"cell": {"a": 10.494, "b": 5.56, "c": 9.811, "beta": 102.49}, "sites": [["Ba", "4i", 0.1431, 0, 0.3984], ["Ba", "4i", 0.2542, 0, 0.8524], ["Pt", "2a", 0, 0, 0], ["Re", "4i", 0.4568, 0, 0.2648], ["O", "4i", 0.31, 0, 0.1254], ["O", "4i", 0.3723, 0, 0.6313], ["O", "8j", 0.0278, 0.2457, 0.1558], ["O", "8j", 0.1021, 0.2636, 0.6369]], "relaxed_in": "r²SCAN", "before_relaxation": {"source": "a guess, made by putting other elements into another crystal's structure, and relaxing or resizing it with learned potentials", "space_group": "C2/m", "cell": {"a": 10.508, "b": 5.556, "c": 9.804, "beta": 101.95}, "sites": [["Ba", "4i", 0.1442, 0, 0.3995], ["Ba", "4i", 0.2481, 0, 0.8509], ["Pt", "2a", 0, 0, 0], ["Re", "4i", 0.4604, 0, 0.2641], ["O", "4i", 0.3168, 0, 0.1238], ["O", "4i", 0.3703, 0, 0.6318], ["O", "8j", 0.0322, 0.2447, 0.156], ["O", "8j", 0.0996, 0.2637, 0.637]]}}, "values": {"formation_energy_eV_per_atom": -2.358, "energy_above_hull_meV_per_atom": 0, "cohesive_energy_eV_per_atom": 5.67, "band_gap_eV": 1.0, "gap_is_direct": false, "least_direct_gap_eV": 1.21, "density_g_per_cm3": 7.78, "volume_Å3_per_atom": 14.71, "magnetic_order": "none", "formation_energy_with_spin_orbit_eV_per_atom": -2.351, "band_gap_with_spin_orbit_eV": 0.84, "least_direct_gap_with_spin_orbit_eV": 1.04, "dimensions_of_bonding": 3, "is_polar": false, "nearest_neighbours_Å": {"Re–O": 1.82, "Pt–O": 2.02, "Ba–O": 2.62}, "neighbours": {"Ba1": "12 O (11 at 2.78 to 3.07 and 1 at 3.50 Å) and 2 Re at 3.49 Å [BaO₁₂ anticuboctahedron]", "Ba2": "8 O at 2.62 to 2.88 Å [2 more O at 3.24 Å]", "Pt": "4 O at 2.02 Å [PtO₄ square, angles 85 to 95°]", "Re": "6 O at 1.82 to 2.01 Å [ReO₆ octahedron, uneven bonds, angles 82 to 96°]", "O1": "1 Re at 1.83 Å and 4 Ba (1 at 2.62, 2 at 2.88 and 1 at 3.50 Å)", "O2 and O4": "1 Re at 1.82 to 1.86 Å and 4 Ba at 2.72 to 3.07 Å", "O3": "1 Re at 2.01 Å, 1 Pt at 2.02 Å (Re–O–Pt 150°) and 2 Ba at 2.71 and 2.78 Å"}, "shortest_distances_of_other_pairs_Å": {"Ba–Pt": 3.3, "Ba–Re": 3.47, "Ba–Ba": 3.85, "Pt–Re": 3.9}, "lowest_mixture_of_other_formulas": [{"formula": "Ba5Re3O16", "space_group": "P6_3cm", "share_of_atoms": 0.665, "formation_energy_eV_per_atom": -2.474, "structure_is_from": "the Materials Project"}, {"formula": "Ba16Re6O37", "space_group": "C2/m", "share_of_atoms": 0.218, "formation_energy_eV_per_atom": -2.635, "structure_is_from": "the Materials Project"}, {"formula": "BaPt2O4", "space_group": "P-1", "share_of_atoms": 0.09, "formation_energy_eV_per_atom": -1.421, "structure_is_from": "our own calculations"}, {"formula": "Pt", "share_of_atoms": 0.027}], "energy_above_that_mixture_meV_per_atom": -11}, "notes_on_the_results": {"notes": ["Through its 12 O, Ba1 shares faces with 6 Ba and 3 Re, edges with 1 Ba and 1 Pt, and corners with 7 Ba and 3 Re. Through its 8 O, Ba2 shares faces with 3 Ba and 1 Re, edges with 3 Ba and 2 Re, and corners with 3 Ba, 2 Pt and 1 Re. Through its 4 O, Pt shares edges with 2 Ba, and corners with 4 Ba and 4 Re. Through its 6 O, Re shares faces with 4 Ba, edges with 2 Ba, and corners with 4 Ba and 2 Pt.", "The relaxed crystal is itself among the listed phases, one built by analogy with a form of Ba₄NiRe₂O₁₂.", "No moments survive from a start with parallel spins.", "The band gap is indirect, from the zone-boundary point k = (0.5, 0.5, −0.5) to the zone-boundary point k = (1, 0, 0). The least direct gap lies at the zone-boundary point k = (1, 0, 0). Here k is in the reciprocal axes of the conventional cell.", "In our tests on compounds of Rh, Ir, Pd, Pt or Au with oxygen or a halogen, so narrow a gap in r²SCAN was typically 45 to 65% narrower than HSE06's, which may itself be too wide."]}, "run_times": {"relaxation_and_ground_state": ["The learned potential PET-MAD, first guess at the structure, which DFT may not use (19 atoms): 14 s on 4 vCPUs (AMD EPYC).", "r²SCAN single point, 2 runs (19 atoms): 14 s (24 k-points) and 40 s (32 k-points, spin-polarised) on 4 vCPUs (Intel Xeon).", "r²SCAN single point (19 atoms, 147 k-points): 12 s on 16 vCPUs (Intel Xeon).", "r²SCAN relaxation (19 atoms, 72 k-points, 8 steps): 11 s on 16 vCPUs (AMD EPYC).", "r²SCAN single point with band energies (19 atoms, 32 k-points, bands at 88 k-points): 12 s on 16 vCPUs (Intel Xeon).", "r²SCAN single point with band energies (19 atoms, 32 k-points, bands at 28 k-points): 35 s on 4 vCPUs (Intel Xeon).", "r²SCAN+SOC single point with band energies, 2 runs (19 atoms, 24 k-points): 14 s (bands at 11 k-points) and 23 s (with a search for the band edges over many further k-points) on 16 vCPUs (Intel Xeon).", "Together these used 26 vCPU-minutes."]}}